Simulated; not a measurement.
{"formula": "YPt2Ag", "space_group": "I4/mmm", "property": "electric field gradients and quadrupole couplings", "method": {"name": "r²SCAN", "program": "dft", "known_error": "These runs use's own PAW data, which differ from the ground state's."}, "notes": ["The gradients are for atoms at rest. Vzz is the tensor's principal value of largest size.", "Spin–orbit coupling is left out, which can move the gradients at and beside Pt. In our tests it moved some heavy elements' by next to nothing, and Bi's in Bi₂Se₃ by over half.", "We haven't compared a gradient at Pt with measurement, so the known error doesn't cover it."], "caution": "Some of these results are doubtful; see the notes after them.", "structure": {"cell": {"a": 4.249, "c": 8.028}, "sites": [["Y", "2a", 0, 0, 0], ["Pt", "4d", 0, 0.5, 0.25], ["Ag", "2b", 0, 0, 0.5]], "relaxed_in": "r²SCAN", "starting_structure": "a calculated one from the Alexandria database"}, "values": {"sites": {"Y": {"Vzz_1e21_V_per_m2": -5.74, "asymmetry": 0.0}, "Pt": {"Vzz_1e21_V_per_m2": 23.2, "asymmetry": 0.0, "Vzz_axis": "along c"}, "Ag": {"Vzz_1e21_V_per_m2": -11.4, "asymmetry": 0.0}}}, "ground_state": {"method": "r²SCAN", "program": "dft", "energy_above_hull_meV_per_atom": 96, "magnetic_order": "none"}, "notes_on_the_results": {"notes": ["By Löwdin's projections in the DFT code, Pt's d orbitals hold 9.12 electrons, and dxy + dx²−y² − (dxz + dyz)/2 − dz² is −0.01, with z along the axis of Vzz. These counts move charge from anions to cations, so they compare only between sites with like neighbours, and to about 0.03 electron. A positive imbalance makes Vzz more positive, but uneven p orbitals, which aren't counted, often outweigh it.", "The gradient at Pt is what is left of large parts that cancel.", "At Y and Ag, a coarser mesh of k-points may change the gradient by up to a quarter, or by 0.04 × 10²¹ V/m² where it is small."]}, "run_times": {"this_property": ["r²SCAN single point with electric field gradients (4 atoms, 16,000 k-points): 2.5 min on 4 vCPUs (Intel Xeon).", "r²SCAN single point with electric field gradients on a coarser k-mesh as a check (4 atoms, 5,488 k-points): 35 s on 4 vCPUs (Intel Xeon).", "r²SCAN single point (4 atoms, 3,456 k-points): 29 s on 4 vCPUs (Intel Xeon).", "Together these used 14 vCPU-minutes."]}}